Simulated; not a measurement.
{"property": "hyperfine couplings of a paramagnetic defect, as ESR and ENDOR would see them", "host": "monoclinic HfO₂", "formula": "HfO2", "defect": "an interstitial Co", "symbol": "Co_i", "charge": 0, "spin_S": "1/2", "method": "Every coupling is calculated by DFT, and not measured, in the plane-wave PAW program VASP 6.6.1 (a patched build), with the tensors as in Szász, Hornos, Marsman and Gali (Phys. Rev. B 88, 075202). Each is under its method's name: the screened hybrid HSE06; DD-PBE0, an unscreened hybrid with a share of 1/ε∞ = 0.22 of exact exchange (with ε∞ from r²SCAN in our DFT code); the meta-GGA r²SCAN; or the GGA PBEsol. With less exact exchange a trapped carrier tends to spread further. The cell has 144 sites, on r²SCAN's lattice from our DFT code, with the Γ point alone, a cutoff of 400 eV and the PAW files Co_pv, Hf_sv and O. The starting structure and the spin came from an earlier search over sites, shapes and spins, in r²SCAN and HSE06 in our DFT code. HSE06 relaxed it at that spin, aiming at forces under 0.05 eV/Å. Each method was then made self-consistent at that one structure and spin, from HSE06's orbitals. The contact term includes VASP's perturbative term for the core's polarisation at Co and O, which VASP finds with a GGA's potential in every method. It leaves out the frozen core's polarisation at Hf. No quadrupole coupling is given for Hf, as the field gradient there depends too much on the PAW file or on spin–orbit coupling. The calculation is scalar-relativistic, with no spin–orbit coupling, and so has no g shift and no orbital term. It has no vibrations either. Nuclear spins, moments and abundances are from EasySpin's table, after Stone (IAEA INDC(NDS)-0658 and 0650).", "lab_check": "For transition-metal guests' own nuclei, the method missed its check against 28 measured couplings: HSE06's median error in a coupling's size was 39%, with 8 within 30%. DD-PBE0's was 39%, r²SCAN's 51% and PBEsol's 48%. Even the 16 d³ and d⁵ ions of V to Fe, which have little orbital moment, were all too small in size in HSE06, by 30 to 57%. The 5 d⁷ and d⁸ ions of Co, Ni and Cu, whose orbital term is left out, were all too large, by 15 to 216%. For nuclei other than transition-metal guests' own, the method passed its check against 73 measured couplings of 45 centres: HSE06's median error in a coupling's size was 7%, with 65 within 30%. DD-PBE0's was 7%, r²SCAN's 10% and PBEsol's 19%. HSE06's median error in 16 measured quadrupole couplings' sizes was 8%, and 58 of 71 centres had the point group of their source's model. Signs weren't checked, and many of the measured values were read from abstracts or from others' tables. Another 8 measured centres have no finished calculation.", "known_error": "In tests in HSE06 on a few centres, the largest coupling of the atom with the most spin changed by up to 7% in a cell twice as large (5 centres, in SiC, AlN, Si₃N₄ and HfO₂), by up to 3% with a higher cutoff and finer grids (9 centres), and by under 1% when relaxed further (10). In the first two of those tests, weaker couplings changed by up to 11% and 6%. All of those were at the Γ point. For five more centres in smaller cells of InGaZnO₄, In₂O₃ and ZnO, three of them at a mean-value point, the higher cutoff and finer grids changed none by over 4%. In narrower gaps the spin reaches further, and the errors are larger: for Se⁺ in Si, in PBEsol, 512 sites on a mesh changed the nearest Si's coupling by about 20%, and a weaker one by over a factor of two. Each PAW file was tested on a few small radicals or free ions, against all-electron X2C in PySCF in the same functional, with the coupling's operator by our own code. Each isotope below has VASP's error in a for the worst test with s-like spin, and for the worst with pure p or d spin, whose a comes from polarisation alone, where there was such a test. Those errors are percentages of the all-electron HSE06 value, and a positive one lies on the side away from zero. With p or d spin, much of r²SCAN's and PBEsol's difference from HSE06 in a is this error in the core's treatment, so b and the atoms' spins compare the functionals more fairly. The field gradients weren't tested in that way. Quadrupole couplings of B, Zn, Ga, Ge and In may be somewhat off. Searching 47 defects again, with three times the random moves, found a state that was over 0.1 eV lower at 5 of their 154 stable charges (3%), all in oxides.", "definitions": "Couplings are for H = S·A·I, with the state's whole spin S, and include the sign of the isotope's magnetic moment. The isotropic part a is the contact term. The axial part b is half of the dipolar principal value of largest size, so an axial tensor has a + 2b along its axis and a − b across it. At g = 2, 28.0 MHz splits a line by 1 mT. Vzz is the electric field gradient's principal value of largest size, and η is |Vxx − Vyy|/|Vzz|. In the methods other than HSE06, b and Vzz are from the principal values whose axes lie nearest to HSE06's. An atom's spin is the net spin, in electrons, of all the space that is nearer to it than to any other atom, so a vacancy's is shared among its neighbours. The parts by angular momentum are those within its PAW sphere, which misses much of a diffuse orbital and can take in some of a neighbour's. Places are in Å from the defect's middle. They and the axes are in the Cartesian frame of the primitive cell below. A small v is a vacancy.", "notes": ["Spin lies in the d shell of Co and Hf. Except in high-spin d⁵ and octahedral d³, the missing orbital term can change its couplings by up to a factor of three, or even their sign."], "structure_in_HSE06": {"in_words": "One Co lies between the sites, with 4 O at 1.92 to 2.16 Å and 5 Hf at 2.60 to 2.75 Å.", "atoms_as_element_x_y_z_spin": ["Co 0.00 0.00 0.00 1.44", "O -0.89 -1.36 1.03 -0.02", "O 1.48 0.89 -0.97 -0.01", "O -1.39 1.45 0.05 0.01", "O 1.02 0.97 1.63 0.03", "Hf 0.42 2.55 0.26 -0.02", "Hf 0.91 -0.64 -2.40 -0.05", "Hf -2.58 -0.16 0.74 -0.02", "Hf 2.62 -0.22 0.67 -0.09", "Hf 0.47 -2.71 0.19 -0.12", "O -0.86 0.46 -2.59 0.01", "O -0.27 -2.18 -1.72 -0.01", "O 2.17 -1.72 -0.82 -0.06", "Hf -0.03 -0.61 2.90 0.00", "O 1.55 -1.71 1.91 -0.02"]}, "spin_on_all_atoms_by_element": {"HSE06": {"Co": 1.44, "Hf": -0.33, "O": -0.11}, "DD-PBE0": {"Co": 1.4, "Hf": -0.3, "O": -0.1}, "r²SCAN": {"Co": 1.27, "Hf": -0.23, "O": -0.04}, "PBEsol": {"Co": 1.06, "Hf": -0.11, "O": 0.06}}, "isotopes": {"⁵⁹Co": {"I": "7/2", "γ/2π_MHz/T": 10.077, "Q_barn": 0.42, "natural_abundance_percent": 100.0, "tests_on_radicals": {"with pure d spin": {"all_electron_a_in_HSE06_MHz": -307, "VASP's_error_percent": {"HSE06": 6, "r²SCAN": 34, "PBEsol": 7}}}}, "¹⁷O": {"I": "5/2", "γ/2π_MHz/T": -5.774, "Q_barn": -0.0256, "natural_abundance_percent": 0.038, "tests_on_radicals": {"with s-like spin": {"all_electron_a_in_HSE06_MHz": -275, "VASP's_error_percent": {"HSE06": 3, "r²SCAN": 15, "PBEsol": 6}}, "with pure p spin": {"all_electron_a_in_HSE06_MHz": -58.8, "VASP's_error_percent": {"HSE06": 5, "r²SCAN": 69, "PBEsol": 19}}, "VASP's_error_in_b_in_HSE06_percent": 2}}, "¹⁷⁷Hf": {"I": "7/2", "γ/2π_MHz/T": 1.728, "Q_barn": 3.37, "natural_abundance_percent": 18.6, "tests_on_radicals": {"with pure d spin": "none", "with s-like spin": {"all_electron_a_in_HSE06_MHz": 511, "VASP's_error_percent": {"HSE06": 10, "r²SCAN": 10, "PBEsol": 12}}, "VASP's_error_in_b_in_HSE06_percent": -7}}}, "about_the_shells": "No symmetry was imposed on the runs. The approximate point group has those of the crystal's operations that keep the nearby atoms within 0.07 Å (0.2 Å in a flexible network, if its bonds match), and the main spins and their couplings within 15%, in HSE06 or on a mesh if one was run. Spins and tensors are averaged over it, since the supercell and its k-point often have less symmetry than the defect. Where they split like nuclei by more than that, the group found is too low. A shell is the nuclei of one element that lie about as far from the defect's middle and whose principal values match within about 5% of the largest, by symmetry or by chance. Its values are their mean, and its place, neighbours and axis are those of one of them. Only the defect's own atoms, those with the most spin and the most strongly coupled are given, and none that lies nearly as close to the defect's image in the next cell. The values are for one frozen structure, whose spin can be gathered on fewer atoms than ESR finds. A real centre that hops or tunnels between like distortions shows their average, and one on another of the host's sites may differ.", "approximate_point_group": "C1", "shells": [{"nucleus": "⁵⁹Co", "count": 1, "role": "the defect's own and the one with the most spin in HSE06", "place_Å": "0.00 0.00 0.00", "neighbours": "4 O at 1.92 to 2.16 Å and 5 Hf at 2.60 to 2.75 Å", "spin_on_each_atom": {"HSE06": 1.441, "DD-PBE0": 1.397, "r²SCAN": 1.274, "PBEsol": 1.058}, "spin_in_its_sphere_in_HSE06": {"s": -0.013, "p": -0.024, "d": 1.501}, "isotropic_a_MHz": {"HSE06": -470, "DD-PBE0": -415, "r²SCAN": -240, "PBEsol": 10.1}, "core's_part_of_a_in_HSE06_MHz": -381, "axial_b_MHz": {"HSE06": 70.1, "DD-PBE0": 78.2, "r²SCAN": 97.1, "PBEsol": 135}, "principal_values_in_HSE06_MHz": [-608, -472, -330], "quadrupole_coupling_eQVzz/h_MHz": {"HSE06": 115, "DD-PBE0": 118, "r²SCAN": 127, "PBEsol": 125}, "η_in_HSE06": 0.69}, {"nucleus": "¹⁷O", "count": 1, "place_Å": "1.02 0.97 1.63", "from_the_nearest_atom_with_the_most_spin_Å": 2.16, "neighbours": "1 Co at 2.16 Å and 4 Hf at 2.18 to 2.29 Å", "spin_on_each_atom": {"HSE06": 0.027, "DD-PBE0": 0.029, "r²SCAN": 0.038, "PBEsol": 0.055}, "spin_in_its_sphere_in_HSE06": {"s": 0.004, "p": 0.026}, "isotropic_a_MHz": {"HSE06": -35.9, "DD-PBE0": -36.3, "r²SCAN": -39.8, "PBEsol": -40.0}, "core's_part_of_a_in_HSE06_MHz": 4.09, "axial_b_MHz": {"HSE06": -6.51, "DD-PBE0": -6.71, "r²SCAN": -7.83, "PBEsol": -9.61}, "principal_values_in_HSE06_MHz": [-48.9, -29.8, -29.0], "axis_of_b_in_HSE06": "0.48 0.45 0.75", "quadrupole_coupling_eQVzz/h_MHz": {"HSE06": -1.3, "DD-PBE0": -1.34, "r²SCAN": -1.46, "PBEsol": -1.88}, "η_in_HSE06": 0.55}, {"nucleus": "¹⁷O", "count": 1, "place_Å": "-1.39 1.45 0.06", "from_the_nearest_atom_with_the_most_spin_Å": 2.01, "neighbours": "1 Co at 2.01 Å and 3 Hf at 2.12 to 2.16 Å", "spin_on_each_atom": {"HSE06": 0.014, "DD-PBE0": 0.014, "r²SCAN": 0.012, "PBEsol": 0.007}, "spin_in_its_sphere_in_HSE06": {"s": 0.002, "p": 0.015}, "isotropic_a_MHz": {"HSE06": -15.3, "DD-PBE0": -14.3, "r²SCAN": -11.8, "PBEsol": -5.18}, "core's_part_of_a_in_HSE06_MHz": 2.55, "axial_b_MHz": {"HSE06": -4.47, "DD-PBE0": -4.28, "r²SCAN": -3.63, "PBEsol": -2.29}, "principal_values_in_HSE06_MHz": [-24.3, -11.5, -10.2], "axis_of_b_in_HSE06": "0.73 -0.68 0.09", "quadrupole_coupling_eQVzz/h_MHz": {"HSE06": -1.73, "DD-PBE0": -1.77, "r²SCAN": -1.79, "PBEsol": -1.94}, "η_in_HSE06": 0.67}, {"nucleus": "¹⁷O", "count": 1, "place_Å": "2.17 -1.72 -0.82", "from_the_nearest_atom_with_the_most_spin_Å": 2.89, "neighbours": "4 Hf at 2.10 to 2.29 Å", "spin_on_each_atom": {"HSE06": -0.057, "DD-PBE0": -0.053, "r²SCAN": -0.04, "PBEsol": -0.017}, "spin_in_its_sphere_in_HSE06": {"s": -0.001, "p": -0.023}, "isotropic_a_MHz": {"HSE06": 12.1, "DD-PBE0": 10.9, "r²SCAN": 11.6, "PBEsol": 2.47}, "core's_part_of_a_in_HSE06_MHz": -4.11, "axial_b_MHz": {"HSE06": 4.95, "DD-PBE0": 4.55, "r²SCAN": 3.5, "PBEsol": 1.16}, "principal_values_in_HSE06_MHz": [21.9, 7.18, 7.03], "axis_of_b_in_HSE06": "0.80 -0.50 -0.33", "quadrupole_coupling_eQVzz/h_MHz": {"HSE06": 0.76, "DD-PBE0": 0.76, "r²SCAN": 0.74, "PBEsol": 0.65}, "η_in_HSE06": 0.31}, {"nucleus": "¹⁷⁷Hf", "count": 1, "place_Å": "3.10 -3.21 -1.96", "from_the_nearest_atom_with_the_most_spin_Å": 4.88, "neighbours": "7 O at 2.04 to 2.25 Å", "spin_on_each_atom": {"HSE06": -0.008, "DD-PBE0": -0.007, "r²SCAN": -0.006, "PBEsol": -0.003}, "spin_in_its_sphere_in_HSE06": {"d": -0.008}, "isotropic_a_MHz": {"HSE06": -16.3, "DD-PBE0": -15.2, "r²SCAN": -10.8, "PBEsol": -5.07}, "axial_b_MHz": {"HSE06": -0.55, "DD-PBE0": -0.52, "r²SCAN": -0.39, "PBEsol": -0.18}, "principal_values_in_HSE06_MHz": [-17.4, -16.2, -15.3]}, {"nucleus": "¹⁷O", "count": 1, "place_Å": "1.48 0.89 -0.97", "from_the_nearest_atom_with_the_most_spin_Å": 1.98, "neighbours": "1 Co at 1.98 Å and 4 Hf at 2.17 to 2.32 Å", "spin_on_each_atom": {"HSE06": -0.014, "DD-PBE0": -0.012, "r²SCAN": -0.007, "PBEsol": -0.001}, "spin_in_its_sphere_in_HSE06": {"s": 0.001, "p": -0.003}, "isotropic_a_MHz": {"HSE06": -13.5, "DD-PBE0": -13.3, "r²SCAN": -10.7, "PBEsol": -9.28}, "core's_part_of_a_in_HSE06_MHz": -0.72, "axial_b_MHz": {"HSE06": -1.55, "DD-PBE0": -1.44, "r²SCAN": -1.19, "PBEsol": 0.46}, "principal_values_in_HSE06_MHz": [-16.6, -12.8, -11.1], "axis_of_b_in_HSE06": "0.91 -0.33 -0.24", "quadrupole_coupling_eQVzz/h_MHz": {"HSE06": -2.47, "DD-PBE0": -2.53, "r²SCAN": -2.64, "PBEsol": -2.83}, "η_in_HSE06": 0.72}, {"nucleus": "¹⁷⁷Hf", "count": 1, "place_Å": "0.47 -2.71 0.19", "from_the_nearest_atom_with_the_most_spin_Å": 2.75, "neighbours": "7 O at 2.10 to 2.26 Å and 1 Co at 2.75 Å", "spin_on_each_atom": {"HSE06": -0.124, "DD-PBE0": -0.113, "r²SCAN": -0.085, "PBEsol": -0.036}, "spin_in_its_sphere_in_HSE06": {"s": -0.001, "p": -0.002, "d": -0.106}, "isotropic_a_MHz": {"HSE06": -4.92, "DD-PBE0": -5.23, "r²SCAN": -2.52, "PBEsol": -2.75}, "axial_b_MHz": {"HSE06": -4.55, "DD-PBE0": -4.28, "r²SCAN": -2.96, "PBEsol": -1.33}, "principal_values_in_HSE06_MHz": [-14.0, -1.89, 1.13], "axis_of_b_in_HSE06": "0.05 0.99 -0.16"}, {"nucleus": "¹⁷⁷Hf", "count": 1, "place_Å": "2.62 -0.22 0.67", "from_the_nearest_atom_with_the_most_spin_Å": 2.71, "neighbours": "7 O at 2.06 to 2.28 Å and 1 Co at 2.71 Å", "spin_on_each_atom": {"HSE06": -0.092, "DD-PBE0": -0.085, "r²SCAN": -0.063, "PBEsol": -0.03}, "spin_in_its_sphere_in_HSE06": {"s": -0.001, "p": -0.002, "d": -0.077}, "isotropic_a_MHz": {"HSE06": -5.0, "DD-PBE0": -5.18, "r²SCAN": -2.96, "PBEsol": -3.85}, "axial_b_MHz": {"HSE06": -4.45, "DD-PBE0": -4.19, "r²SCAN": -2.96, "PBEsol": -1.48}, "principal_values_in_HSE06_MHz": [-13.9, -0.79, -0.31], "axis_of_b_in_HSE06": "0.98 0.15 0.11"}], "agreement_between_methods": {"about": "Each is against HSE06. The overlap is 1 − Σ|s − s′|/Σ(|s| + |s′|) over all atoms, and is 1 where their spins are the same. The counts and the mean are over the shells above that have a principal value of 5 MHz or more in HSE06, and the mean is of the changes' sizes, in the principal value whose axis lies nearest to that of HSE06's largest. DD-PBE0 has nearly HSE06's share of exact exchange in this host, so their agreement is little test.", "DD-PBE0": {"overlap_of_the_atoms'_spins": 0.98, "shells_with_the_same_sign_of_a": "8 of 8", "same_strongest_shell": true, "mean_change_in_the_largest_principal_value_percent": 5}, "r²SCAN": {"overlap_of_the_atoms'_spins": 0.91, "shells_with_the_same_sign_of_a": "8 of 8", "same_strongest_shell": true, "mean_change_in_the_largest_principal_value_percent": 27}, "PBEsol": {"overlap_of_the_atoms'_spins": 0.77, "shells_with_the_same_sign_of_a": "7 of 8", "same_strongest_shell": true, "mean_change_in_the_largest_principal_value_percent": 57}}, "host_crystal": {"space_group": "P2_1/c", "primitive_cell_Å": ["5.1136 0.0000 -0.0068", "0.0000 5.1816 0.0000", "-0.8647 0.0000 5.2237"], "supercell_matrix": [[-1, 2, -1], [1, 2, 1], [2, -1, -1]], "nearest_image_Å": 12.4}, "run_times": ["a rough start in PBEsol or PBEsol+U, an HSE06 relaxation, and the couplings in HSE06 and then in the three other methods, in VASP (145 atoms): 7,992 s on 16 vCPUs (Intel Xeon)."]}